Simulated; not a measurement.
{"formula": "BiMgAuTe3", "space_group": "P2_1/m", "property": "Bader charges", "method": {"name": "r²SCAN+rVV10, with Bader's analysis of the density", "program": "our DFT code", "known_error": "In our tests on over 100 crystals, our DFT code's and VASP's mean charges of an element differed by 0.01 e in the median, and by about 0.3 e at most, in perchlorates, where our DFT code's match a calculation with all the electrons."}, "notes": ["Sites are numbered by element in the order of the structure's list, and are given only where an element's atoms differ by 0.05 e or more.", "A Bader charge is not an oxidation state: in a salt it's usually smaller, and in an alloy it also counts how the atoms share the space.", "Our own script averages the atoms' charges, and gives any maximum of the density on a bond between two like atoms of a non-metal or metalloid to those atoms.", "Electrons between the atoms, as in an electride, count as an atom's unless the density has a maximum there.", "The values leave out spin–orbit coupling."], "structure": {"cell": {"a": 8.591, "b": 4.378, "c": 9.516, "beta": 100}, "sites": [["Bi", "2e", 0.1576, 0.25, 0.1848], ["Mg", "2e", 0.6501, 0.25, 0.1609], ["Au", "2e", 0.0984, 0.25, 0.5095], ["Te", "2e", 0.1061, 0.25, 0.8584], ["Te", "2e", 0.5911, 0.25, 0.8547], ["Te", "2e", 0.719, 0.25, 0.4626]], "relaxed_in": "r²SCAN+rVV10", "starting_structure": "a calculated one from the Alexandria database"}, "values": {"mean_charges_e": {"Bi": 0.81, "Mg": 1.61, "Au": -0.25, "Te": -0.72}, "charges_of_unlike_sites_e": {"Te1": -0.76, "Te2": -1.1, "Te3": -0.31}, "mean_basin_volumes_Å3": {"Bi": 26.9, "Mg": 7.0, "Au": 23.5, "Te": 39.6}}, "ground_state": {"method": "r²SCAN+rVV10", "program": "our DFT code", "energy_above_hull_meV_per_atom": 99, "magnetic_order": "none"}, "run_times": {"this_property": ["Our DFT code, r²SCAN+rVV10 single point with Bader charges (12 atoms, 252 k-points): 27 s on 16 vCPUs (AMD EPYC)."]}}